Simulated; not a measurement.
{"formula": "Bi2OSF2", "space_group": "Pmc2_1", "property": "relaxed structure and formation energy", "method": {"name": "r²SCAN+rVV10", "program": "dft", "known_error": "On layered crystals in our tests, it missed measured formation enthalpies by 0.08 eV per atom and volumes by 1.9% on average; but in 131 F-rich crystals, r²SCAN+rVV10, mostly without a U, made every volume smaller than the measured one, by 6% on average. Its competing phases and elements may have used any of our builds. Put on one zero, their energies agreed within 0.13 meV per atom in nine of ten, but about one magnetic run in fifty ended in another state."}, "notes": ["A learned potential took the relaxation's first steps, and DFT finished it. No distortion of lower symmetry was looked for, except any that an order of spins or orbitals brings, so the crystal may be unstable against one.", "The values with spin–orbit coupling rest on a further run, with no atom moved. All the others leave it out. In our tests on four compounds of Pb, formation energies lay 0.12 eV per atom below measured enthalpies on average without the coupling, and 0.03 below with it.", "The hull is built from a list of measured and predicted phases of these elements, in the same method. Most of those were relaxed by a learned potential and then loosely by DFT, which in a few left the potential's cell as it was.", "Without spin–orbit coupling, which lowers free atoms of Tl, Pb, Bi and Po, the cohesive energy is too high.", "A label such as Bi1 counts that element's sites, in the structure's order.", "Our list of phases has no other structure of this formula, so none was compared.", "Without spin–orbit coupling, the gap in r²SCAN+rVV10 of a compound of Pb, Bi or Po can be far wider than the real one, as it is in PbTe and Bi₂Te₃.", "With spin–orbit coupling a gap in r²SCAN+rVV10 is usually too narrow, so it needn't be nearer the real one than the gap without."], "structure": {"cell": {"a": 3.779, "b": 7.599, "c": 7.126}, "sites": [["Bi", "2a", 0, 0.1112, 0], ["Bi", "2b", 0.5, 0.3586, 0.3828], ["O", "2a", 0, 0.2002, 0.2902], ["S", "2b", 0.5, 0.1066, 0.6351], ["F", "2a", 0, 0.4381, 0.5828], ["F", "2b", 0.5, 0.3099, 0.0311]], "relaxed_in": "r²SCAN+rVV10", "before_relaxation": {"source": "a calculated one from the Alexandria database", "space_group": "Pmc2_1", "cell": {"a": 3.802, "b": 7.897, "c": 7.297}, "sites": [["Bi", "2a", 0, 0.1072, 0], ["Bi", "2b", 0.5, 0.3461, 0.3817], ["O", "2a", 0, 0.1903, 0.2897], ["S", "2b", 0.5, 0.1049, 0.6333], ["F", "2a", 0, 0.4315, 0.5667], ["F", "2b", 0.5, 0.3029, 0.0303]]}}, "values": {"formation_energy_eV_per_atom": -1.67, "energy_above_hull_meV_per_atom": 64, "cohesive_energy_eV_per_atom": 3.8, "band_gap_eV": 2.78, "gap_is_direct": false, "least_direct_gap_eV": 2.81, "density_g_per_cm3": 8.18, "volume_Å3_per_atom": 17.05, "magnetic_order": "none", "formation_energy_with_spin_orbit_eV_per_atom": -1.526, "band_gap_with_spin_orbit_eV": 2.28, "least_direct_gap_with_spin_orbit_eV": 2.35, "dimensions_of_bonding": 3, "is_polar": true, "nearest_neighbours_Å": {"Bi–O": 2.18, "Bi–F": 2.43, "Bi–S": 2.63}, "neighbours": {"Bi1": "2 O at 2.18 and 2.80 Å, 2 F at 2.43 Å and 4 S (2 at 2.69 and 2 at 3.21 Å)", "Bi2": "2 O at 2.34 Å, 4 F (2 at 2.44, 1 at 2.53 and 1 at 2.73 Å) and 1 S at 2.63 Å [2 more F at 3.24 Å]", "O": "4 Bi (1 at 2.18, 2 at 2.34 and 1 at 2.80 Å)", "S": "5 Bi (1 at 2.63, 2 at 2.69 and 2 at 3.21 Å)", "F1": "2 Bi at 2.44 Å (101° apart)", "F2": "4 Bi (2 at 2.43, 1 at 2.53 and 1 at 2.73 Å)"}, "shortest_distances_of_other_pairs_Å": {"Bi–Bi": 3.78}, "lowest_mixture_of_other_formulas": [{"formula": "Bi7O5F11", "space_group": "C2", "share_of_atoms": 0.697, "formation_energy_eV_per_atom": -2.255, "structure_is_from": "the Materials Project"}, {"formula": "Bi2S3", "space_group": "Pnma", "share_of_atoms": 0.227, "formation_energy_eV_per_atom": -0.454, "structure_is_from": "the Materials Project"}, {"formula": "Bi2OS2", "space_group": "P4/nmm", "share_of_atoms": 0.076, "formation_energy_eV_per_atom": -0.788, "structure_is_from": "the Materials Project"}], "energy_above_that_mixture_meV_per_atom": 64}, "notes_on_the_results": {"notes": ["Through its 2 O, 4 S and 2 F, Bi1 shares faces with 4 Bi, edges with 4 Bi, and corners with 8 Bi. Through its 2 O, 1 S and 4 F, Bi2 shares edges with 6 Bi, and corners with 6 Bi.", "The formation energy is relative to rhombohedral Bi, O₂ molecules, orthorhombic S₈ and F₂ molecules.", "No moments survive from a start with parallel spins.", "The band gap is indirect, from a point near k = (0, 0.5, 0.2) to a point near k = (0, 0.4, 0). At their nearest, the two edges' k-points lie 0.20 Å⁻¹ apart. The least direct gap lies at the zone-boundary point k = (0, 0.5, 0). Here k is in the reciprocal axes of the conventional cell."]}, "run_times": {"relaxation_and_ground_state": ["The learned potential PET-MAD, first guess at the structure, which DFT may not use (12 atoms): 9 s on 4 vCPUs (Intel Xeon).", "r²SCAN+rVV10 single point, 2 runs (12 atoms): 8 s (32 k-points) and 17 s (54 k-points, spin-polarised) on 4 vCPUs (AMD EPYC).", "r²SCAN+rVV10 relaxation (12 atoms, 54 k-points, 10 steps): 36 s on 4 vCPUs (AMD EPYC).", "r²SCAN+rVV10 relaxation (12 atoms, 192 k-points, 2 steps): 10 s on 16 vCPUs (AMD EPYC).", "r²SCAN+rVV10 single point with band energies (12 atoms, 54 k-points, bands at 92 k-points): 10 s on 16 vCPUs (AMD EPYC).", "r²SCAN+rVV10 single point with band energies, 2 runs (12 atoms, 54 k-points): 12 s (bands at 6 k-points) and 17 s (bands at 46 k-points) on 4 vCPUs (AMD EPYC).", "r²SCAN+rVV10+SOC single point with band energies, 2 runs (12 atoms, 32 k-points): 13 s (bands at 16 k-points) and 27 s (with a search for the band edges over many further k-points) on 16 vCPUs (AMD EPYC).", "Together these used 23 vCPU-minutes."]}}